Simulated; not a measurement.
{"formula": "In2TeSe", "space_group": "P-6m2", "property": "Seebeck coefficient against doping and temperature", "of": {"carriers": "holes"}, "method": {"name": "Boltzmann equation at a constant relaxation time, on r²SCAN's bands with spin–orbit coupling and without rVV10", "program": "The DFT code and BoltzTraP2 26.3.1", "known_error": "In our tests on 18 doped crystals with gaps under 1 eV in r²SCAN, it missed 76 measured coefficients by 24 μV/K in the median, and nine in ten by under 100. Our checks add no k-points between the lines that a note describes, so a value can occasionally be off by several times what they show, above all where many bands cross near an edge, as in a supercell."}, "notes": ["The undoped values hang on the gap, and the coefficient above all on the assumption that electrons and holes have the same relaxation time. At 300 K they hold only for a perfect crystal, since a real one's defects can outnumber so few carriers.", "Each mass is that of one parabolic band with as many holes and the same conductivity or Seebeck coefficient. Those are of the holes alone, and count the undoped crystal's own among them.", "The values without an axis are for grains of all orientations side by side.", "While one sign of carrier conducts, the coefficient depends on how the relaxation time changes with energy, and not on its length. The second set of values has scattering in proportion to the density of states, which in doped crystals missed measurements by more, nearly always falling short, and sometimes had the wrong sign.", "The highest power factor is sought among the dopings of 10¹⁷ to 10²¹ per cm³ that give the coefficient the carriers' own sign, and leave the Fermi level within 0.5 eV of the gap.", "Doping only moves the Fermi level in the static crystal's bands, which is crude at 10²¹ per cm³. Phonon drag and polarons are left out, and whether the crystal can be so doped or so heated isn't calculated."], "caution": "Some of these results are doubtful; see the notes after them.", "values": {"net_doping_per_cm3": [1e+18, 1e+19, 1e+20, 1e+21], "seebeck_coefficient_microvolt_per_K": {"300 K": [366, 184, 60, 11], "600 K": [311, 274, 114, 31], "900 K": [-5, 273, 158, 52]}, "seebeck_coefficient_with_scattering_by_density_of_states_microvolt_per_K": {"300 K": [295, 120, 24, -13], "600 K": [-105, 192, 56, -10], "900 K": [-200, 2, 85, -5]}, "seebeck_coefficient_by_axis_microvolt_per_K": {"a": {"300 K": [392, 211, 83, 35], "600 K": [152, 315, 156, 66], "900 K": [-152, 252, 216, 92]}, "c": {"300 K": [362, 179, 53, -25], "600 K": [361, 264, 99, -26], "900 K": [108, 281, 135, -15]}}, "conductivity_over_relaxation_time_1e18_per_ohm_m_s": {"300 K": [0.13, 1.1, 7.6, 31], "600 K": [0.12, 0.89, 6.8, 30], "900 K": [0.43, 0.79, 5.9, 29]}, "conductivity_over_relaxation_time_by_axis_1e18_per_ohm_m_s": {"a": {"300 K": [0.027, 0.26, 2.6, 29], "600 K": [0.043, 0.26, 2.6, 28], "900 K": [0.28, 0.32, 2.6, 28]}, "c": {"300 K": [0.32, 2.9, 18, 37], "600 K": [0.27, 2.1, 15, 34], "900 K": [0.73, 1.7, 13, 32]}}, "undoped_seebeck_coefficient_microvolt_per_K": {"300 K": -185, "600 K": -106, "900 K": -76}, "undoped_seebeck_coefficient_with_scattering_by_density_of_states_microvolt_per_K": {"300 K": -536, "600 K": -287, "900 K": -199}, "undoped_seebeck_coefficient_by_axis_microvolt_per_K": {"a": {"300 K": -499, "600 K": -276, "900 K": -199}, "c": {"300 K": 12, "600 K": 22, "900 K": 35}}, "undoped_conductivity_over_relaxation_time_1e18_per_ohm_m_s": {"300 K": 0.0014, "600 K": 0.093, "900 K": 0.46}, "undoped_conductivity_over_relaxation_time_by_axis_1e18_per_ohm_m_s": {"a": {"300 K": 0.00081, "600 K": 0.06, "900 K": 0.32}, "c": {"300 K": 0.0026, "600 K": 0.16, "900 K": 0.72}}, "undoped_carriers_of_each_sign_per_cm3": {"300 K": 3600000000000000.0, "600 K": 3e+17, "900 K": 1.9e+18}, "fermi_level_below_the_valence_band_top_eV": {"300 K": [-0.04, 0.03, 0.15, 0.49], "600 K": [-0.15, -0.03, 0.13, 0.48], "900 K": [-0.23, -0.11, 0.1, 0.47]}, "conductivity_mass_in_electron_masses": {"300 K": [0.22, 0.25, 0.37, 0.9], "600 K": [0.31, 0.32, 0.41, 0.94], "900 K": [0.39, 0.4, 0.47, 0.97]}, "seebeck_mass_in_electron_masses": {"300 K": [0.37, 0.39, 0.44, null], "600 K": [0.41, 0.42, 0.45, 0.51], "900 K": [null, 0.45, 0.48, 0.59]}, "highest_power_factor_over_relaxation_time_1e10_W_per_m_K2_s": {"300 K": 4.0, "600 K": 9.4, "900 K": 15}, "doping_at_that_power_factor_per_cm3": {"300 K": 2e+19, "600 K": 5e+19, "900 K": 1e+20}, "seebeck_coefficient_at_that_power_factor_microvolt_per_K": {"300 K": 148, "600 K": 153, "900 K": 154}, "gap_of_these_bands_eV": 0.33}, "structure": {"cell": {"a": 4.169, "c": 17.249}, "sites": [["In", "2g", 0, 0, 0.0803], ["In", "2h", "1/3", "2/3", 0.419], ["Te", "2i", "2/3", "1/3", 0.1647], ["Se", "2g", 0, 0, 0.3504]], "relaxed_in": "r²SCAN+rVV10", "starting_structure": "a calculated one, made by putting other elements into a structure from the Materials Project or the Crystallography Open Database and relaxing it with the learned potential PET-OMat"}, "ground_state": {"method": "r²SCAN+rVV10", "program": "dft", "energy_above_hull_meV_per_atom": 19, "magnetic_order": "none"}, "notes_on_the_results": {"notes": ["The undoped crystal's own electrons and holes change the coefficient by 10 μV/K or more up to 10¹⁸ per cm³ at 600 K and up to 10¹⁹ at 900 K, and the second set's often at heavier doping and lower temperature too. Those values, of which some even have their sign reversed, hang on the gap, and on giving electrons and holes the same relaxation time. r²SCAN usually makes a gap too narrow. HSE06 gives these bands a gap of 0.59 eV.", "The bands have a gap of 0.33 eV, against a gap of 0.43 eV without spin–orbit coupling.", "The sums count the calculated bands' states within 1.2 eV of the band edges, with BoltzTraP2's limit on the Fermi function's argument (fd._FD_XMAX) set to 60. For the second set, our script finds the mean squared velocity at each energy in bins of 0.005 meV, on up to eight randomly shifted k-meshes.", "BoltzTraP2 interpolated the bands from 183 k-points that symmetry leaves distinct, and misses further points near the edges by about 1 meV. The crystal's lattice planes lie up to 17.2 Å apart, so each k-point near a band edge was put on a line of 12 across the zone, at right angles to those planes. As a check, the sums were repeated with lines of half as many, and with a Fourier series that is smoother from one line to the next, each time with other random shifts. That changes the given tables of Seebeck coefficients and conductivities by 5% or less, with a coefficient's size taken as at least 86 μV/K and at most 500. Any that it changes by over 5%, or doesn't give, is null, as is an axis's coefficient wherever its conductivity is. So is any mass or power factor that rests on one, or itself changes by over 10%, or whose best doping isn't settled. A Seebeck mass is also null where the coefficient is under 10 μV/K in size.", "The remaining notes are on the crystal's structure and ground state.", "In r²SCAN+rVV10, a gap as narrow as this crystal's is often half the real one, or less."]}, "run_times": {"this_property": ["r²SCAN single point, 2 runs (8 atoms): 6 s (72 k-points) and 9 s (243 k-points) on 4 vCPUs (AMD EPYC 9R45).", "r²SCAN single point with band energies, 2 runs (8 atoms, 128 k-points): 11 s (bands at 3 k-points) and 49 s (bands at 78 k-points) on 4 vCPUs (Intel Xeon).", "r²SCAN+SOC single point with band energies, 4 runs (8 atoms, 98 k-points): from 20 s (bands at 10 k-points) to 39 s (bands at 24 k-points) on 16 vCPUs (AMD EPYC), summing to 1.9 min.", "r²SCAN+SOC single point with band energies (8 atoms, 98 k-points, bands at 130 k-points): 4.4 min on 4 vCPUs (Intel Xeon).", "BoltzTraP2, band interpolation and Boltzmann transport, 3 runs (8 atoms, 14 bands): from 22 s to 48 s (both of those: 183 irreducible k-points) on 4 vCPUs (AMD EPYC), summing to 1.8 min.", "Together these used 60 vCPU-minutes."]}}